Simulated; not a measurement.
{"formula": "Sc2GeO5", "space_group": "C2/c", "property": "orbital make-up of the electronic states", "method": {"name": "r²SCAN, with Löwdin's projections of the states", "program": "our DFT code", "known_error": "In our tests on 61 crystals, our DFT code and VASP agreed within 0.05 eV on a centre and 1 point on a share nine times in ten, but another choice of orbitals often changes a share by 10 to 60% of itself, and typically moves a centre by 0.1 eV, or by 0.3 for an early metal's d and 0.7 for a metal's p."}, "notes": ["Our DFT code projects the states on free atoms' orbitals, made orthogonal by Löwdin's method, and our own script averages over energy, so counts and shares are approximate.", "A shell's centre is the mean energy of the middle 80% of its filled states, over all its element's atoms, and its marks are the means around their 10% and 90% points. Its count includes its share of the bonds, so a formally empty shell has one too.", "What a shell has below the lowest energy that is counted, as in the 2s bands of N, O and F, is left out, so its count can be short.", "Energies are from the valence-band top, and states are counted down to −12 eV, or −17 for Ge 4s. A shell may have gaps between its marks, so its centre is a mean and needn't be a level. Weight in a distant band can pull a mark far out, and the centre too.", "The shares of the highest filled and the lowest empty state are means over any states that are degenerate with them. Those within 0.3 eV can differ, since a flatter band nearby can outweigh that state.", "The rest of the states lies in shells that aren't named, such as most elements' outer s, or in no orbital, as between the atoms. Most metals' empty p shells aren't projected on, so their neighbours' counts and shares take in part of that weight.", "The d shell of Sc is wide enough to take in part of the neighbours' states, so its weight in the filled states can be too high.", "The remaining notes are on the crystal's structure and ground state.", "The gap in r²SCAN is typically 20 to 30% too narrow, by our tests."], "caution": "The crystal's structure or ground state is in some doubt; see the notes after the results.", "structure": {"cell": {"a": 10.918, "b": 10.491, "c": 10.654, "beta": 93.48}, "sites": [["Sc", "8f", 0.0113, 0.1405, 0.4299], ["Sc", "8f", 0.1548, 0.3512, 0.9382], ["Sc", "8f", 0.1767, 0.3152, 0.2454], ["Ge", "4e", 0, 0.8563, 0.25], ["Ge", "8f", 0.1674, 0.3938, 0.544], ["O", "4e", 0, 0.2369, 0.25], ["O", "8f", 0.0128, 0.0482, 0.6149], ["O", "8f", 0.0319, 0.3065, 0.5465], ["O", "8f", 0.1366, 0.2305, 0.7805], ["O", "8f", 0.1536, 0.4557, 0.1135], ["O", "8f", 0.1663, 0.2025, 0.0749], ["O", "8f", 0.1761, 0.4536, 0.3881], ["O", "8f", 0.1971, 0.1775, 0.3962]], "relaxed_in": "r²SCAN", "starting_structure": "a calculated one from the Materials Project"}, "values": {"filled_shells": {"Sc 3d": {"electrons_per_atom": 1.1, "centre_eV": -2.33, "lower_mark_eV": -4.3, "upper_mark_eV": -0.9}, "Ge 4s": {"electrons_per_atom": 0.5, "centre_eV": -6.6, "lower_mark_eV": -6.9, "upper_mark_eV": -5.8}, "Ge 4p": {"electrons_per_atom": 0.9, "centre_eV": -3.78, "lower_mark_eV": -4.4, "upper_mark_eV": -2.3}, "O 2p": {"electrons_per_atom": 5.0, "centre_eV": -1.94, "lower_mark_eV": -4.4, "upper_mark_eV": -0.5}}, "shares_within_0.3_eV_of_the_valence_band_top_percent": {"O 2p": 96, "Sc 3d": 2, "the rest": 1}, "shares_within_0.3_eV_of_the_conduction_band_bottom_percent": {"Sc 3d": 73, "Ge 4s": 11, "O 2p": 6, "Ge 4p": 1, "the rest": 9}, "shares_of_the_highest_filled_state_percent": {"O 2p": 98, "Sc 3d": 1, "the rest": 1}, "shares_of_the_lowest_empty_state_percent": {"Sc 3d": 49, "Ge 4s": 15, "O 2p": 6, "Ge 4p": 1, "the rest": 30}}, "ground_state": {"method": "r²SCAN", "program": "our DFT code", "energy_above_hull_meV_per_atom": 0, "magnetic_order": "none"}, "notes_on_the_results": {"notes": ["The remaining notes are on the crystal's structure and ground state.", "Learned potentials relaxed some other structures of this formula and put them higher, and DFT didn't calculate them, so one may still be lower."]}, "run_times": {"this_property": ["Our DFT code, r²SCAN single point with density of states (48 atoms, 48 k-points, 384-point k-mesh for the density of states): 2.7 min on 16 vCPUs (AMD EPYC)."]}}